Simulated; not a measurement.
{"step": "Al(CH2CHCH2)I* → AlI* + CH2CHCH2*", "face": "Ni₂Al₃(10-11)", "about": "Part of a network of reactions for the thermal atomic layer deposition of Ni2Al3 on itself. The slab was cut from the crystal at rev-vdW-DF2's lattice (a = 4.023, c = 4.895 Å), and is 8.5 Å thick, with its lowest 56% of atoms held and Al outermost. In rev-vdW-DF2 it had the lowest surface energy of 27 endings of 9 low-index faces that aren't polar, each in its smallest cell, at chemical potentials midway between those of the film's equilibria with its two neighbouring solids. In rev-vdW-DF2's tests of this slab with Cl, CO and an adatom, a finer k-mesh than the energies' moved an energy of adsorption by up to 0.01 eV (0.9%), a wider cell (where the site was the same) by 0.01 eV (0.9%), and more held layers by 0.04 eV (2.9%), where the percentages are of those energies' mean size.", "method": "Plane-wave PAW DFT in our DFT code. rev-vdW-DF2 made the structures and vibrations, from starts that learned potentials proposed, and r²SCAN+rVV10, optB88-vdW and RPBE are single points on those structures. optB88-vdW is close kin to rev-vdW-DF2, so their agreement shows little, and RPBE has no dispersion, so it binds large fragments too weakly. A star marks what is adsorbed. Each fragment is alone in its cell on a clean face, where a film that grows is crowded and rough. Energies are electronic, with no zero-point energy unless they say so. The slab is Al60Ni30, with its lowest 50 atoms held, in a cell of 1.21 nm² by 25 Å, with a dipole correction. Its k-mesh is 2×2 shifted for structures and 3×3 for energies, which are extrapolated from a Gaussian smearing of 0.2 eV. Each energy had a search for lower electronic states. rev-vdW-DF2's also tested for a magnet, and the other methods have spin only where it found one. Wavenumbers are with the slab held still, so by the reduced mass the stretch of a bond to one of its atoms is too low, by up to about half where that atom is much the lighter. Reactants and products are each at their lowest found, and apart, from runs that aren't among those timed here. Atoms count as bonded within 1.22 times the sum of their covalent radii plus 0.1 Å, and hollows of different stacking aren't told apart.", "search": "The learned potential PET-MAD began 32 scans, and refined the lowest, which it also tried at 24 other places. Another learned potential climbed from 32 copies of the lowest tops. DFT tried 3 of the lowest paths, and a lower one may exist. Moves between sites and conformers are taken to be faster than the step. One calculator jumped between all these structures, which is the likely cause of any warning on its trajectory's energy.", "known_errors": ["Against 15 barriers of small molecules on Ru, Rh, Ir and NiAl, derived from measurements (three are those of functionals that match molecular beams, one of them RPBE), the mean absolute error was 0.41 eV (46% of the mean size) in rev-vdW-DF2, 0.50 (55%) in r²SCAN+rVV10, 0.35 (39%) in optB88-vdW and 0.16 (18%) in RPBE. On average rev-vdW-DF2 put the 7 from the gas 0.56 eV (77%) too low, the 5 splittings on the surface 0.29 eV (31%) too low and the 3 recombinations 0.28 eV (22%) too high. In rev-vdW-DF2, 29 differences between them of over 0.2 eV (0.87 on average) were 58% off, and 86% had the right sign. So rev-vdW-DF2 missed our pass mark (0.2 eV and 25%, with differences under 50% off and 85% right in sign). RPBE met it. Trends between faces are barely tested. No measured case had a halogen, a precursor or a large ligand, or was on Mo or a silicide.", "In all 26 whole reactions that were checked against tabulated enthalpies (of metal halides, carbonyls and RuO₄), all four methods put the way from the gaseous precursor to the film too far uphill, by a mean 1.6 to 1.9 eV a molecule (47% to 57% of the mean size). Their spread doesn't show this error, and how it's shared among the steps is unknown.", "A random 162 steps were searched again on PET-MAD alone, about three times as hard and from another seed. In rev-vdW-DF2 its top was over 0.1 eV lower (about 14% of a typical barrier) in 24, and that much higher in 11. Only 10 of the lower ones were converged saddles that lead to the products, and those were at most 0.5 eV lower.", "As a test of the program alone, VASP made r²SCAN+rVV10 single points on the same structures for 1099 steps of smaller fragments without spin. Its barriers differed from our DFT code's by a mean 0.004 eV (0.6% of their mean size), and by at most 0.03."], "outcome": "The top is a saddle that was converged on DFT's forces, with a negative curvature along its mode. DFT relaxations from its two sides gave the structures before and after it. Those could stop at 0.05 eV/Å, so either may be a shelf and no true minimum.", "top_above_the_reactants_eV": {"rev-vdW-DF2": 0.77, "r²SCAN+rVV10": 0.84, "optB88-vdW": 0.74, "RPBE": 0.68, "range": "0.16 eV, 21% of their mean size (0.10 eV without RPBE)"}, "reaction_energy_eV": {"rev-vdW-DF2": -0.25, "r²SCAN+rVV10": -0.18, "optB88-vdW": -0.31, "RPBE": -0.54, "range": "0.36 eV, 113% of their mean size (0.13 eV without RPBE)", "signs": "agree"}, "rates": {"about": "By transition-state theory, at kT/h over the highest in free energy of the top and the two sides, with no tunnelling, diffusion or count of equivalent paths. Where two fragments meet, a constant is per site, and is to be multiplied by both coverages. The adsorbate's atoms vibrate harmonically on a rigid slab, with imaginary modes and those under 50 cm⁻¹ raised to that, which understates the entropy of what is loosely bound.", "°C": [200, 300, 400], "forward": {"rev-vdW-DF2_zero_point_change_to_the_top_eV": 0.01, "rev-vdW-DF2_prefactor_over_the_top_at_300_°C_per_s": "2.6e+13", "log10_rate_constant_per_s": {"rev-vdW-DF2": [5.0, 6.5, 7.6], "r²SCAN+rVV10": [4.3, 5.9, 7.1], "optB88-vdW": [5.4, 6.8, 7.9], "RPBE": [5.9, 7.3, 8.2], "range": [1.6, 1.4, 1.1], "range_without_RPBE": [1.1, 0.9, 0.8]}}, "backward": {"rev-vdW-DF2_zero_point_change_to_the_top_eV": 0.01, "rev-vdW-DF2_prefactor_over_the_top_at_300_°C_per_s": "4.4e+13", "log10_rate_constant_per_s": {"rev-vdW-DF2": [2.6, 4.5, 5.9], "r²SCAN+rVV10": [2.6, 4.6, 6.0], "optB88-vdW": [2.4, 4.4, 5.8], "RPBE": [0.4, 2.8, 4.4], "range": [2.2, 1.8, 1.6], "range_without_RPBE": [0.2, 0.2, 0.2]}}}, "in_rev-vdW-DF2": {"apart": {"Al(CH2CHCH2)I*": "Al to 4 Al; C to 1 Al (×2); I to 1 Al", "AlI*": "Al to 4 Al", "CH2CHCH2*": "C to 1 Al (×3)"}, "along_the_path": {"before": {"eV_against_the_top_on_the_structures_mesh": -0.22, "parting_Al1–C7_Å": 2.13, "bonded": "Al to 3 Al; C to 1 Al; I to 1 Al"}, "top": {"eV_against_the_top_on_the_structures_mesh": 0.0, "parting_Al1–C7_Å": 3.06, "bonded": "Al to 4 Al; C to 1 Al; I to 1 Al"}, "after": {"eV_against_the_top_on_the_structures_mesh": -0.65, "parting_Al1–C7_Å": 4.26, "bonded": "Al to 4 Al; C to 1 Al (×2); I to 1 Al"}}, "at_the_top": {"bonds_to_the_slab_Å": {"Al1–Al(s)": [2.54, 2.6, 2.73, 2.76], "C2–Al(s)": [2.06], "I10–Al(s)": [2.97]}, "own_bonds_Å": {"C2–C5": 1.47, "C5–C7": 1.35, "Al1–I10": 2.67}, "bader_charge_e": "not given, as its basins were doubtful", "work_function_eV": {"clean": 3.87, "with_it": 4.12}, "largest_move_of_a_slab_atom_Å": 0.32, "wavenumbers_cm-1": "31i 28 34 65 81 110 127 139 207 249 321 346 449 636 670 815 928 953 994 1000 1174 1264 1364 1411 1567 2905 2945 2987 3024 3122", "structure_Å": "Al1 0.00 0.00 1.83; C2 2.32 -3.69 2.30; H3 3.05 -2.99 2.73; H4 2.68 -4.72 2.44; C5 0.97 -3.50 2.86; H6 0.24 -4.30 2.65; C7 0.54 -2.44 3.59; H8 -0.48 -2.39 3.96; H9 1.25 -1.68 3.93; I10 1.01 2.18 2.99; Al(s) -1.72 1.19 0.04; Al(s) 1.66 -0.80 -0.01; Al(s) 0.91 1.85 0.04; Al(s) -1.12 -1.48 0.09; Al(s) 2.34 -3.49 0.25"}}, "run_times": ["a search for a fragment's poses with the learned potential PET-MAD (100 atoms): 822 s on 16 vCPUs (AMD EPYC).", "a search for a step's saddles with the learned potential PET-MAD (100 atoms): 2,303 s on 16 vCPUs (Intel Xeon).", "rev-vdW-DF2 search for a saddle and its ends in our DFT code, with the learned potential PET-MAD choosing the steps, 2 runs (100 atoms): 473 to 792 s each on 16 vCPUs (AMD EPYC).", "rev-vdW-DF2 relaxation of a slab in our DFT code (90 atoms): 31 s on 16 vCPUs (AMD EPYC).", "rev-vdW-DF2 single point on a slab in our DFT code, with a search for lower electronic states, 3 runs (90 to 100 atoms): 43 to 650 s each on 16 vCPUs (Intel Xeon).", "r²SCAN+rVV10 single point on a slab in our DFT code, with a search for lower electronic states, 2 runs (90 to 100 atoms): 135 to 286 s each on 16 vCPUs (AMD EPYC, Intel Xeon).", "optB88-vdW single point on a slab in our DFT code, with a search for lower electronic states, 2 runs (90 to 100 atoms): 32 to 95 s each on 16 vCPUs (AMD EPYC, Intel Xeon).", "RPBE single point on a slab in our DFT code, with a search for lower electronic states, 2 runs (90 to 100 atoms): 42 to 58 s each on 16 vCPUs (AMD EPYC).", "searches for saddles and their ends with a learned potential, and not DFT (100 atoms): 26 s on one shared H100.", "rev-vdW-DF2 force constants of an adsorbate by finite differences in our DFT code, 2 runs (100 atoms): 573 to 1,255 s each on 16 vCPUs (Intel Xeon)."]}